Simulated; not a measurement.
{"property": "migration barrier, by several methods", "host": "ZnO", "host_structure": "wurtzite", "defect": "interstitial Cr", "charge": 3, "unpaired_electrons": 3, "definition": "The highest point of the lowest path that was found on which the guest can travel without end in at least one direction, counted from the defect's lowest form (a form is a relaxed local minimum), at a fixed charge and spin. As for diffusion in equilibrium, the path needn't pass through that form, though a guest that starts there has to get out of it first. The guest may take a host atom's site while that atom stays beside it (within 3.3 Å for the lowest form, unless the path has a lower one, and about 4.7 Å on the way, or 0.3 Å more in the larger cell). It leaves out the energy to form the defect, and any trapping at others. That path is r²SCAN's, for travel within the (0 0 1) plane. A rough first look in r²SCAN tried the charges +3, +2, +1 and 0, and set aside +2, +1 and 0, for which it had no lowest form that held its carriers. This one was taken as the only one left. It needn't be the stable one at a given Fermi level.", "in_every_method": "The structures are r²SCAN's, in fixed supercells on the host's r²SCAN lattice, and the other methods' values are at those. A method shares the doubts of those that it builds on. There is no zero-point, thermal or spin–orbit term, and the two functionals have no added dispersion term. The number of unpaired electrons is held. A charged cell has a uniform background, and no correction, which would nearly cancel in a barrier.", "check_against_measurements": "The only measured barriers of interstitials in oxides were of H, Li and He in TiO₂, SnO₂ and In₂O₃. The methods agreed far better with each other than with those. The search can miss a lower form or path, which no later method would mend, and a measured barrier can include trapping or be along a harder direction.", "methods": [{"method": "r²SCAN", "program": "dft", "how": "Plane-wave PAW DFT, on the host's r²SCAN lattice, with the supercell fixed and all atoms free. Forms were relaxed from many starts and joined by climbing-image elastic bands, in r²SCAN at 420 eV, in 96 sites with one mean-value k-point. The search then went on from its low forms and hops in 300 sites with one mean-value k-point. In all it took 115 relaxations and 104 bands in r²SCAN. r²SCAN's barrier is from single points on the deciding structures, at 520 eV with 2×2×2 k-points. Those runs were made earlier, and aren't among the times below.", "known_error": "It missed 5 measured barriers in oxides by 0.42 eV on average (at worst 1.16 too low).", "barrier_eV": 1.25}, {"method": "HSE06", "program": "dft", "how": "r²SCAN's value, plus the change from r²SCAN to HSE06 in self-consistent single points, in 96 sites at 520 eV with one mean-value k-point.", "known_error": "It missed 5 measured barriers in oxides by 0.44 eV on average (at worst 1.17 too low).", "barrier_eV": 1.26}, {"method": "RPA+ on r²SCAN's orbitals", "program": "dft", "how": "r²SCAN's value, plus the change from r²SCAN to exact exchange with random-phase correlation and a local short-range correction, evaluated once on r²SCAN's orbitals. That is for the whole cell of 96 sites at 500 eV, without the cores' correlation, at the one k-point (½, ½, 0).", "known_error": "It missed 5 measured barriers in oxides by 0.47 eV on average (at worst 1.16 too low). Another k-point moved its change by up to 0.24 eV in a test with a small gap, and by 0.03 or less in four others.", "barrier_eV": 1.4, "each_run_with_its_scf": ["45.3 minutes on 32 vCPUs, with 36 GiB", "47.1 minutes on 32 vCPUs, with 36 GiB"]}, {"method": "RPA+ on HSE06's orbitals", "program": "dft", "how": "HSE06's value, plus the change from HSE06 to exact exchange with random-phase correlation and a local short-range correction, evaluated once on HSE06's orbitals. That is for the whole cell of 96 sites at 500 eV, without the cores' correlation, at the one k-point (½, ½, 0).", "known_error": "It missed 5 measured barriers in oxides by 0.47 eV on average (at worst 1.16 too low). Other k-points moved its change by up to 0.05 eV in five hops in Si and Ge.", "barrier_eV": 1.45, "each_run_with_its_scf": ["62.1 minutes on 60 vCPUs, with 50 GiB", "71.7 minutes on 60 vCPUs, with 50 GiB"]}, {"method": "CCSD(T) embedded in RPA+", "program": "dft", "how": "The value in RPA+ on HSE06's orbitals, plus the change when coupled cluster with singles, doubles and perturbative triples replaces it for a region around the defect, in the same cell and at the same k-point. It keeps about 8 to 11 virtual natural orbitals for each occupied one, with an MP2 correction for more. The rest of the crystal stays in RPA+.", "known_error": "It missed 5 measured barriers in oxides by 0.46 eV on average (at worst 1.13 too low). A larger region or more virtual orbitals moved it by up to 0.03 eV in five simple closed-shell hops.", "why_null": "It wasn't run, since a region of whole shells, with all the nearest neighbours of the atoms that change, would have over about 33 occupied orbitals, the limit that was set for these machines' memory.", "barrier_eV": null}], "structures": {"about": "r²SCAN's places in the smaller cell, in Å, of the atoms near the change, at the minimum and then at the saddle, where like atoms are paired by nearness. The saddle needn't lie beside the minimum, so the arrows needn't show a single hop, and an atom's periodic image may be nearer to the guest than the place that is shown.", "unit_cell_ang": [[3.235, 0.0, 0.0], [-1.618, 2.802, 0.0], [0.0, 0.0, 5.211]], "supercell_ang": [[0.0, 0.0, 10.422], [0.0, 11.207, 0.0], [-9.705, -5.603, 0.0]], "atoms": ["Cr 0.00 0.00 0.00 → -0.08 0.96 -0.26", "Zn 0.00 2.25 -0.98 → 1.27 2.52 -2.18", "Zn 1.61 0.93 -3.35 → 1.69 0.77 -4.06", "O 0.00 1.69 1.07 → -0.01 1.79 1.35", "O -1.44 0.83 -1.24 → -1.55 0.88 -1.32", "O 0.00 4.00 -1.51 → 0.07 3.89 -1.56", "O 1.45 0.83 -1.24 → 1.53 0.91 -1.15", "O 1.64 -0.95 -3.91 → 1.61 -1.09 -4.06", "O 3.20 1.85 -3.96 → 3.22 1.90 -3.99", "O 0.00 1.90 -3.91 → 0.12 1.97 -3.86", "O 1.47 -0.85 1.07 → 1.59 -0.91 1.22", "O -1.47 -0.85 1.07 → -1.61 -0.87 1.16", "O 0.00 -1.67 -1.24 → -0.02 -1.85 -1.38", "O 3.13 3.69 -1.42 → 3.05 3.59 -1.46", "O 1.61 0.93 -6.54 → 1.63 0.91 -6.39", "Zn 1.95 -1.13 -0.97 → 1.69 -1.14 -0.75", "Zn -1.95 -1.13 -0.97 → -1.76 -1.13 -0.80", "Zn 0.00 3.84 -3.50 → -0.12 4.07 -3.57", "Zn 3.21 3.74 -3.41 → 3.29 3.82 -3.48", "Zn 3.20 1.84 -0.77 → 3.37 1.81 -0.59", "Zn 1.65 4.80 -0.78 → 1.59 4.83 -0.71", "Zn 1.63 -0.94 -5.91 → 1.61 -1.11 -6.07", "Zn 1.72 1.00 1.97 → 1.72 0.87 2.06", "Zn 0.00 -1.99 1.97 → -0.04 -1.89 1.81", "Zn -1.72 1.00 1.97 → -1.78 0.89 2.03", "Zn 3.26 1.88 -5.94 → 3.34 1.94 -6.01", "Zn 0.00 1.88 -5.91 → -0.03 1.95 -5.97", "O 1.63 4.71 -4.06 → 1.64 4.71 -4.06", "Zn -1.65 4.80 -0.78 → -1.60 4.62 -0.81", "Zn -1.61 0.93 -3.35 → -1.55 0.98 -3.36", "Zn 0.00 3.73 1.82 → -0.01 3.77 1.82", "Zn 3.32 -1.92 -3.50 → 3.28 -1.91 -3.40", "Zn 0.00 -1.86 -3.35 → -0.03 -1.91 -3.37", "Zn -3.19 1.84 -0.77 → -3.25 1.85 -0.77", "Zn 4.84 0.91 -3.41 → 4.85 0.95 -3.39"]}, "run_times": ["r²SCAN single point, in the DFT code, 2 runs (97 atoms): 20 to 23 s each on 16 vCPUs (AMD EPYC).", "HSE06 single point, in the DFT code, 2 runs (97 atoms): 111 to 144 s each on 16 vCPUs (AMD EPYC).", "RPA+ single point on r²SCAN's orbitals, in the DFT code, 2 runs (97 atoms): 2,722 to 2,829 s each on 32 vCPUs (AMD EPYC).", "RPA+ single point on HSE06's orbitals, in the DFT code, 2 runs (97 atoms): 3,725 to 4,306 s each on 60 vCPUs (Intel Xeon)."]}